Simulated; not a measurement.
{"material": "Yb₃Si₅ on InAs(110)", "family": "semiconductors under one contact", "design": {"semiconductor": "InAs", "face": "(110)", "contact": "Yb3Si5"}, "name": "Yb₃Si₅ on InAs(110)", "semiconductor": "InAs", "semiconductor_face": "(110)", "contact": "Yb3Si5", "contact_structure": "AlB₂ type with ordered vacancies", "contact_space_group": "P-62m", "spin": "none, so any magnetic order is left out", "terminating_element": null, "segregated_element": null, "method": "Periodic cells of alternating semiconductor and contact, each with two interfaces and its own orientation of the contact, which takes the strain. The learned potential PET-MAD chose each cell's endings and arrangement. Our DFT code then relaxed all but the semiconductor's middle in r²SCAN (PAW, 480 eV). A barrier joins r²SCAN's Fermi level to the bulk's HSE06 band edges through the electrostatic potential in that middle, with spin–orbit coupling in the valence edge. It and the interface energy are means of the cell's two interfaces. The interface energy is against the bulk semiconductor and the strained contact, whose strain energy is r²SCAN's, at the chemical potentials given, which are in the middle of any range that is left free, and against the pure element for any added atoms. What any stress in that crystal adds to their difference is taken out. The comparison with measurements doesn't test that strain energy. The interface energy with no reservoir has each cell at the potentials that favour it least, of those that the two crystals allow. A relaxation has settled once its forces are under 0.12 eV/Å and the next step promises under 0.03 eV, or once they are under 0.35 eV/Å and two steps have gained under 0.03 eV.", "check_against_measurements": {"summary": "The calculated electron barriers were compared with 84 published values, for cleanly laid metals and a few silicides on 16 semiconductors, and their difference between two semiconductors under one contact was 0.42 eV off (root mean square), or 0.38 eV without two partly finished cases. Diamond, SiC, GaN and ZnO were then set aside, as their barriers had been 0.6 to 1.2 eV off in separate checks of changing the contact, and on the other eleven it was 0.30 eV off, against 0.58 eV for predicting none, with barriers that were 0.16 eV too low on average, and nearly 0.4 eV on ZnS, ZnTe and CdTe. The difference between two contacts on one III–V crystal was worse than predicting none, and so was that between two nitrides or other such compounds on Si or Ge. On Ge, counting a later comparison, six of the seven contacts that were calculated under 0.35 eV measure 0.49 to 0.60. The ordered alloys, InAs, GaSb, AlSb, AlP, BP, BAs, BeTe, CdSe, the polar faces of CdS, compound contacts on any of these but Si and Ge, hole barriers, interface energies and the effect of changing the face are unchecked.", "properties": {"electron barrier": {"bar": "missed, with an error in a change of 0.42 eV, against a bar of 0.40 and 1.50 for predicting no change, once two partly finished cases are counted", "least_change_taken_as_resolved": "0.45 eV"}}, "failed": {"a barrier's change between two contacts on one III–V crystal": "an error in a change of 0.22 eV, against a bar of 0.40 and 0.17 for predicting no change", "a barrier's change between two nitrides or other such compounds on Si or Ge": "an error in a change of 0.36 eV, against a bar of 0.40 and 0.26 for predicting no change"}}, "notes": ["arsenic's chemical potential is against its layers as r²SCAN relaxed them, which lie much further apart than in grey arsenic", "every interface is clean and at 0 K; the search lets the outer 3 to 4 Å of each crystal mix, which for a reactive metal can take up most or all of the contact, as that may be only 11 Å thick", "the search is short and can miss the lowest arrangement, and the barriers have no image lowering or band bending", "the k-mesh is shifted to leave out the zone's centre, so states at a band's very edge aren't sampled; a negative barrier means that the Fermi level lies in the band, and its size is rough", "VASP supplied the band edges' small steps from the k-mesh to the true extrema, and the spin–orbit shift"], "caution": "Some of these results are doubtful; see the notes after them.", "electron_barrier_eV": -0.47, "hole_barrier_eV": 0.72, "hse06_band_gap_eV": 0.25, "interface_energy_J_per_m2": -0.14, "interface_energy_with_no_reservoir_J_per_m2": 0.41, "values_are": "means over the cells", "cells_without_a_result": 0, "barrier_standard_error_eV": 0.16, "barrier_standard_error_is": "from the difference between a cell's two interfaces", "chemical_potentials_against_the_elements_eV": {"In": -0.39, "As": -0.39, "Yb": -0.79, "Si": -0.47}, "cells": [{"contact_face": "(11-20)", "contact_strains_percent": [5.9, 4.9], "area_angstrom2": 105.5, "formula": "As49In48Si39Yb32", "electron_barrier_eV": -0.47, "hole_barrier_eV": 0.72, "interface_energy_J_per_m2": -0.14, "rough_electron_barriers_at_the_semiconductors_upper_and_lower_faces_from_the_field_in_its_middle_eV": [-0.32, -0.63], "k_mesh": [4, 2, 1], "largest_force_eV_per_angstrom": 0.168, "relaxation_settled": false, "thickest_mixed_layer_angstrom": 3.6, "contact_atoms": 71, "contact_atoms_over_3.6_angstrom_from_the_semiconductors": 44, "structure_from_the_learned_potential": {"lattice_angstrom": [[8.638, 0.0, 0.0], [0.0, 12.216, 0.0], [-4.275, -1.664, 41.681]], "species": ["Si", "Si", "Si", "Si", "Si", "Si", "Si", "Si", "Si", "Si", "In", "Yb", "Yb", "Yb", "Yb", "Yb", "Yb", "As", "As", "In", "In", "As", "As", "Yb", "In", "As", "In", "As", "In", "As", "In", "As", "As", "In", "As", "In", "In", "In", "As", "In", "As", "In", "As", "In", "As", "In", "As", "In", "As", "In", "As", "In", "As", "In", "As", "In", "As", "In", "As", "In", "As", "In", "As", "In", "As", "In", "As", "In", "As", "In", "As", "In", "As", "In", "As", "In", "As", "In", "As", "In", "As", "In", "As", "In", "As", "In", "In", "As", "As", "In", "As", "As", "In", "As", "In", "As", "In", "In", "In", "As", "As", "In", "In", "In", "In", "As", "As", "As", "Yb", "In", "In", "As", "As", "Yb", "Yb", "Yb", "Yb", "Yb", "Yb", "Si", "As", "Si", "As", "Si", "Si", "Si", "Si", "Si", "Si", "Si", "Yb", "Yb", "Yb", "Yb", "Yb", "Yb", "Si", "Si", "Si", "Si", "Si", "Si", "Si", "Si", "Si", "Si", "Yb", "Yb", "Yb", "Yb", "Yb", "Yb", "Si", "Si", "Si", "Si", "Si", "Si", "Si", "Si", "Si", "Si", "Yb", "Yb", "Yb", "Yb", "Yb", "Yb"], "cartesian_positions_angstrom": [[2.173, 8.519, -15.403], [6.518, 8.453, -15.298], [6.538, 0.301, -15.196], [6.478, 4.433, -15.112], [2.166, 0.276, -15.135], [2.163, 4.455, -14.954], [2.141, 6.631, -14.024], [6.549, 10.447, -14.027], [2.153, 10.461, -13.945], [6.511, 6.528, -13.882], [2.166, 2.319, -13.279], [4.482, 0.081, -12.973], [4.371, 8.651, -12.858], [0.006, 8.617, -12.766], [4.474, 4.506, -12.792], [8.389, 4.367, -12.759], [8.486, 0.19, -12.689], [6.351, 2.163, -11.924], [2.277, 6.91, -11.662], [6.371, 6.622, -11.014], [2.124, 4.452, -10.501], [4.276, 10.848, -10.124], [8.636, 10.746, -10.094], [3.854, 1.821, -10.088], [6.444, 9.277, -9.813], [8.311, 5.066, -9.736], [2.16, 9.25, -9.756], [4.724, 4.782, -9.659], [6.836, 2.955, -9.486], [2.106, 1.617, -7.723], [0.078, 12.102, -7.653], [2.177, 7.698, -7.613], [6.447, 7.806, -7.579], [4.156, 12.108, -7.532], [6.458, 1.349, -7.494], [4.35, 6.205, -7.465], [8.595, 6.283, -7.404], [2.16, 3.054, -5.399], [0.0, 10.689, -5.399], [2.16, 9.162, -5.399], [0.0, 4.581, -5.399], [6.478, 3.054, -5.399], [4.319, 10.689, -5.399], [6.478, 9.162, -5.399], [4.319, 4.581, -5.399], [4.319, 6.108, -3.239], [2.16, 1.527, -3.239], [4.319, 12.216, -3.239], [2.16, 7.635, -3.239], [0.0, 6.108, -3.239], [6.478, 1.527, -3.239], [0.0, 12.216, -3.239], [6.478, 7.635, -3.239], [6.478, 9.162, -1.08], [4.319, 4.581, -1.08], [6.478, 3.054, -1.08], [4.319, 10.689, -1.08], [2.16, 9.162, -1.08], [0.0, 4.581, -1.08], [2.16, 3.054, -1.08], [0.0, 10.689, -1.08], [0.0, 0.0, 1.08], [6.478, 7.635, 1.08], [0.0, 6.108, 1.08], [6.478, 1.527, 1.08], [4.319, 0.0, 1.08], [2.16, 7.635, 1.08], [4.319, 6.108, 1.08], [2.16, 1.527, 1.08], [2.16, 3.054, 3.239], [0.0, 10.689, 3.239], [2.16, 9.162, 3.239], [0.0, 4.581, 3.239], [6.478, 3.054, 3.239], [4.319, 10.689, 3.239], [6.478, 9.162, 3.239], [4.319, 4.581, 3.239], [4.319, 6.108, 5.399], [2.16, 1.527, 5.399], [4.319, 0.0, 5.399], [2.16, 7.635, 5.399], [0.0, 6.108, 5.399], [6.478, 1.527, 5.399], [0.0, 0.0, 5.399], [6.478, 7.635, 5.399], [6.452, 9.23, 7.463], [6.473, 3.131, 7.48], [0.014, 10.662, 7.544], [0.036, 4.577, 7.582], [2.169, 9.116, 7.581], [4.278, 4.583, 7.599], [4.294, 10.719, 7.588], [2.16, 2.998, 7.586], [6.47, 7.637, 9.554], [8.567, 12.218, 9.647], [6.514, 1.678, 9.665], [8.552, 6.008, 9.783], [4.416, 0.051, 9.727], [4.378, 6.067, 9.777], [2.153, 1.443, 9.756], [2.148, 7.635, 9.86], [2.198, 9.57, 11.799], [6.529, 8.938, 11.858], [6.916, 3.068, 11.906], [1.659, 2.958, 11.863], [8.432, 10.823, 11.892], [4.599, 10.795, 11.916], [4.776, 4.869, 12.271], [2.021, 6.044, 12.477], [7.298, 6.048, 12.519], [6.504, 0.426, 13.138], [2.266, 0.884, 13.94], [2.266, 8.512, 14.209], [4.644, 6.875, 14.93], [4.389, 2.898, 14.772], [0.09, 2.881, 14.887], [0.332, 10.914, 14.862], [4.15, 10.89, 14.89], [-0.011, 6.996, 15.277], [2.262, 4.913, 15.972], [6.572, 9.289, 15.592], [6.556, 0.747, 15.985], [6.577, 4.742, 16.088], [2.223, 0.877, 16.294], [2.28, 6.91, 17.314], [6.535, 6.847, 17.404], [2.24, 2.941, 17.322], [2.231, 10.94, 17.302], [6.525, 2.679, 17.35], [6.549, 10.992, 17.236], [4.414, 4.795, 18.451], [0.055, 4.799, 18.474], [4.399, 8.903, 18.367], [0.073, 8.908, 18.425], [4.391, 0.733, 18.478], [0.062, 0.736, 18.479], [6.541, 6.746, 19.722], [2.241, 6.767, 19.657], [6.549, 10.982, 19.59], [2.233, 11.051, 19.678], [6.556, 2.617, 19.69], [2.239, 2.654, 19.654], [6.535, 8.876, 20.712], [2.244, 8.889, 20.697], [6.542, 4.691, 20.837], [2.232, 4.723, 20.784], [4.404, 10.912, 21.884], [0.056, 10.908, 21.886], [4.397, 2.71, 21.954], [0.062, 2.711, 21.952], [4.392, 6.798, 22.014], [0.067, 6.801, 22.007], [6.549, 0.714, 23.039], [2.231, 0.716, 22.965], [6.549, 4.812, 23.196], [2.231, 4.827, 23.118], [6.556, 8.797, 23.073], [2.243, 8.79, 23.047], [6.551, 2.709, 24.33], [2.225, 2.734, 24.226], [6.54, 10.893, 24.207], [2.229, 10.887, 24.148], [4.347, 4.785, 25.407], [0.097, 4.802, 25.405], [4.38, 8.83, 25.348], [0.087, 8.826, 25.341], [4.351, 0.702, 25.483], [0.098, 0.692, 25.478]]}, "structure_relaxed_in_r2scan": {"lattice_angstrom": [[8.638, 0.0, 0.0], [0.0, 12.216, 0.0], [-4.27, -1.622, 41.303]], "species": ["Si", "Si", "Si", "Si", "Si", "Si", "Si", "Si", "Si", "Si", "In", "Yb", "Yb", "Yb", "Yb", "Yb", "Yb", "As", "As", "In", "In", "As", "As", "Yb", "In", "As", "In", "As", "In", "As", "In", "As", "As", "In", "As", "In", "In", "In", "As", "In", "As", "In", "As", "In", "As", "In", "As", "In", "As", "In", "As", "In", "As", "In", "As", "In", "As", "In", "As", "In", "As", "In", "As", "In", "As", "In", "As", "In", "As", "In", "As", "In", "As", "In", "As", "In", "As", "In", "As", "In", "As", "In", "As", "In", "As", "In", "In", "As", "As", "In", "As", "As", "In", "As", "In", "As", "In", "In", "In", "As", "As", "In", "In", "In", "In", "As", "As", "As", "Yb", "In", "In", "As", "As", "Yb", "Yb", "Yb", "Yb", "Yb", "Yb", "Si", "As", "Si", "As", "Si", "Si", "Si", "Si", "Si", "Si", "Si", "Yb", "Yb", "Yb", "Yb", "Yb", "Yb", "Si", "Si", "Si", "Si", "Si", "Si", "Si", "Si", "Si", "Si", "Yb", "Yb", "Yb", "Yb", "Yb", "Yb", "Si", "Si", "Si", "Si", "Si", "Si", "Si", "Si", "Si", "Si", "Yb", "Yb", "Yb", "Yb", "Yb", "Yb"], "cartesian_positions_angstrom": [[2.172, 8.475, -15.462], [6.518, 8.409, -15.31], [6.51, 0.321, -15.01], [6.46, 4.317, -14.941], [2.186, 0.261, -14.967], [2.149, 4.368, -14.767], [2.171, 6.609, -13.944], [6.531, 10.389, -13.925], [2.174, 10.386, -13.854], [6.513, 6.471, -13.799], [2.156, 2.229, -13.05], [4.479, -0.01, -12.876], [4.373, 8.544, -12.997], [0.029, 8.538, -12.878], [4.481, 4.471, -12.755], [8.339, 4.271, -12.711], [8.452, 0.116, -12.689], [6.318, 2.104, -11.923], [2.312, 7.069, -11.569], [6.354, 6.612, -11.049], [2.121, 4.508, -10.678], [4.267, 10.925, -10.078], [8.616, 10.798, -10.092], [3.853, 1.874, -10.117], [6.427, 9.288, -9.855], [8.325, 5.074, -9.763], [2.15, 9.288, -9.828], [4.685, 4.767, -9.668], [6.814, 2.978, -9.498], [2.141, 1.652, -7.744], [0.105, 12.12, -7.679], [2.17, 7.734, -7.616], [6.437, 7.808, -7.571], [4.192, 12.126, -7.56], [6.484, 1.368, -7.475], [4.332, 6.21, -7.491], [8.596, 6.294, -7.436], [2.16, 3.054, -5.399], [0.0, 10.689, -5.399], [2.16, 9.162, -5.399], [0.0, 4.581, -5.399], [6.478, 3.054, -5.399], [4.319, 10.689, -5.399], [6.478, 9.162, -5.399], [4.319, 4.581, -5.399], [4.319, 6.108, -3.239], [2.16, 1.527, -3.239], [4.319, 12.216, -3.239], [2.16, 7.635, -3.239], [0.0, 6.108, -3.239], [6.478, 1.527, -3.239], [0.0, 12.216, -3.239], [6.478, 7.635, -3.239], [6.478, 9.162, -1.08], [4.319, 4.581, -1.08], [6.478, 3.054, -1.08], [4.319, 10.689, -1.08], [2.16, 9.162, -1.08], [0.0, 4.581, -1.08], [2.16, 3.054, -1.08], [0.0, 10.689, -1.08], [0.0, 0.0, 1.08], [6.478, 7.635, 1.08], [0.0, 6.108, 1.08], [6.478, 1.527, 1.08], [4.319, 0.0, 1.08], [2.16, 7.635, 1.08], [4.319, 6.108, 1.08], [2.16, 1.527, 1.08], [2.16, 3.054, 3.239], [0.0, 10.689, 3.239], [2.16, 9.162, 3.239], [0.0, 4.581, 3.239], [6.478, 3.054, 3.239], [4.319, 10.689, 3.239], [6.478, 9.162, 3.239], [4.319, 4.581, 3.239], [4.319, 6.108, 5.399], [2.16, 1.527, 5.399], [4.319, 0.0, 5.399], [2.16, 7.635, 5.399], [0.0, 6.108, 5.399], [6.478, 1.527, 5.399], [0.0, 0.0, 5.399], [6.478, 7.635, 5.399], [6.43, 9.203, 7.53], [6.482, 3.134, 7.525], [-0.006, 10.669, 7.561], [0.035, 4.608, 7.586], [2.164, 9.126, 7.616], [4.28, 4.606, 7.619], [4.286, 10.737, 7.596], [2.151, 3.01, 7.623], [6.51, 7.637, 9.616], [8.568, 12.243, 9.692], [6.495, 1.685, 9.712], [8.56, 5.957, 9.906], [4.393, 0.064, 9.778], [4.403, 6.089, 9.865], [2.139, 1.497, 9.811], [2.146, 7.641, 9.889], [2.194, 9.573, 11.855], [6.562, 8.892, 12.0], [6.919, 3.027, 12.029], [1.654, 3.064, 11.966], [8.432, 10.844, 11.955], [4.595, 10.773, 11.956], [4.744, 4.908, 12.408], [2.035, 6.136, 12.509], [7.373, 5.907, 12.718], [6.453, 0.407, 13.182], [2.27, 0.902, 13.947], [2.265, 8.514, 14.282], [4.602, 6.854, 15.027], [4.356, 2.892, 14.9], [0.121, 2.88, 15.002], [0.34, 10.94, 14.899], [4.134, 10.908, 14.917], [0.011, 7.018, 15.357], [2.24, 4.92, 15.986], [6.563, 9.262, 15.315], [6.569, 0.741, 15.965], [6.584, 4.806, 16.086], [2.221, 0.872, 16.288], [2.289, 6.943, 17.295], [6.545, 6.893, 17.402], [2.235, 2.949, 17.342], [2.234, 10.916, 17.283], [6.54, 2.695, 17.358], [6.552, 10.913, 17.182], [4.432, 4.786, 18.447], [0.045, 4.78, 18.472], [4.413, 8.907, 18.398], [0.068, 8.914, 18.443], [4.419, 0.725, 18.348], [0.041, 0.723, 18.356], [6.549, 6.725, 19.699], [2.239, 6.755, 19.616], [6.55, 11.031, 19.568], [2.237, 11.105, 19.666], [6.561, 2.543, 19.711], [2.239, 2.57, 19.667], [6.547, 8.894, 20.65], [2.244, 8.895, 20.635], [6.546, 4.651, 20.81], [2.244, 4.692, 20.734], [4.403, 10.818, 21.822], [0.063, 10.817, 21.824], [4.402, 2.79, 21.905], [0.063, 2.795, 21.904], [4.391, 6.794, 21.888], [0.074, 6.793, 21.88], [6.546, 0.712, 22.757], [2.231, 0.721, 22.734], [6.543, 4.894, 23.172], [2.235, 4.882, 23.068], [6.552, 8.714, 23.018], [2.241, 8.732, 22.99], [6.553, 2.692, 24.163], [2.238, 2.712, 24.041], [6.549, 10.893, 24.005], [2.24, 10.904, 23.972], [4.344, 4.676, 25.281], [0.11, 4.696, 25.256], [4.384, 8.948, 25.207], [0.091, 8.934, 25.178], [4.383, 0.685, 25.208], [0.074, 0.682, 25.195]]}}], "notes_on_the_results": {"notes": ["the relaxation of cell 1 stopped before it had settled, so those values aren't a fully relaxed interface's", "at electron barriers under 0.11 eV the Fermi level is inside r²SCAN's own conduction band, whose electrons may hold the barrier up", "in its cell the two crystals have mixed, so the interface isn't abrupt: the barrier there is that of the mixed layer found, and not of the contact's own crystal and face, and the interface energy includes the heat of that reaction, as far as this thin cell and short search let it go", "the search could add or remove atoms at the chemical potentials given, as if from a reservoir, and the interface energy includes what that gained; had the two crystals been their only source, with pure elements left over, the same cells would give 0.41 J/m², or less if those elements reacted in turn", "the learned potential has this contact's own cell up to 6% from r²SCAN's, so its choice of cells is less sure"]}, "run_times": ["structure search with the learned potential PET-MAD (168 atoms): 941 s on 16 vCPUs (AMD EPYC).", "r²SCAN relaxation in our DFT code (168 atoms): 5,805 s on 16 vCPUs (Intel Xeon).", "r²SCAN single point in our DFT code (168 atoms): 1,025 s on 60 vCPUs (Intel Xeon).", "r²SCAN relaxation of the bulk contact, strained and unstrained, in our DFT code (8 atoms): 131 s on 4 vCPUs (AMD EPYC)."]}